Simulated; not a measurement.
{"formula": "Li3Cd2AuO6", "space_group": "C2/m", "property": "relaxed structure and formation energy", "method": {"name": "r²SCAN", "program": "our DFT code", "known_error": "On oxides and halides in our tests, it missed measured formation enthalpies by 0.07 eV per atom and volumes by 1% on average. Its competing phases and elements may have used any of our builds. Put on one zero, their energies agreed within 0.13 meV per atom in nine of ten, but about one magnetic run in fifty ended in another state."}, "notes": ["A learned potential took the relaxation's first steps, and DFT finished it. No distortion of lower symmetry was looked for, except any that an order of spins or orbitals brings, so the crystal may be unstable against one.", "The values with spin–orbit coupling rest on a further run, with no atom moved. All the others leave it out. In our tests on six compounds, our DFT code and VASP differed by 0.01 eV per atom on average in the coupling's effect on the formation energy.", "The hull is built from a list of measured and predicted phases of these elements, in the same method. Most of those were relaxed by a learned potential and then loosely by DFT, which in a few left the potential's cell as it was.", "In our tests the cohesive energies of 22 transition metals missed by 0.4 eV per atom on average, and a compound carries its elements' errors in proportion.", "A label such as Li1 counts that element's sites, in the structure's order.", "The formation energy is relative to bcc Li, hcp Cd, fcc Au and O₂ molecules.", "Our list of phases has no other structure of this formula, so none was compared.", "The gap of an oxide of Zn, Cd, In or tetravalent Sn in r²SCAN is often half the real one."], "structure": {"cell": {"a": 5.498, "b": 9.874, "c": 5.198, "beta": 109.3}, "sites": [["Li", "2a", 0, 0, 0], ["Li", "4g", 0, 0.3694, 0], ["Cd", "4h", 0, 0.1711, 0.5], ["Au", "2d", 0, 0.5, 0.5], ["O", "4i", 0.2734, 0, 0.7344], ["O", "8j", 0.2195, 0.3566, 0.7464]], "relaxed_in": "r²SCAN", "before_relaxation": {"source": "a calculated one from the Alexandria database", "space_group": "C2/m", "cell": {"a": 5.591, "b": 10.038, "c": 5.283, "beta": 109.16}, "sites": [["Li", "2a", 0, 0, 0], ["Li", "4g", 0, 0.3693, 0], ["Cd", "4h", 0, 0.1712, 0.5], ["Au", "2d", 0, 0.5, 0.5], ["O", "4i", 0.2721, 0, 0.7344], ["O", "8j", 0.2194, 0.3564, 0.747]]}}, "values": {"formation_energy_eV_per_atom": -1.255, "energy_above_hull_meV_per_atom": 43, "cohesive_energy_eV_per_atom": 3.53, "band_gap_eV": 1.85, "gap_is_direct": false, "least_direct_gap_eV": 2.18, "density_g_per_cm3": 6.72, "volume_Å3_per_atom": 11.1, "magnetic_order": "none", "formation_energy_with_spin_orbit_eV_per_atom": -1.271, "band_gap_with_spin_orbit_eV": 1.91, "least_direct_gap_with_spin_orbit_eV": 2.22, "dimensions_of_bonding": 3, "is_polar": false, "nearest_neighbours_Å": {"Li–O": 2.0, "Au–O": 2.01, "Cd–O": 2.32}, "neighbours": {"Li1": "6 O (4 at 2.19 and 2 at 2.35 Å) [LiO₆ octahedron, angles 81 to 99°]", "Li2": "6 O (2 at 2.00, 2 at 2.06 and 2 at 2.78 Å) and 1 Li at 2.58 Å [LiO₆ octahedron, uneven bonds, angles 73 to 99°]", "Cd": "6 O (4 at 2.32 and 2 at 2.33 Å) [CdO₆ octahedron, angles 76 to 99°]", "Au": "6 O (2 at 2.01 and 4 at 2.02 Å) [AuO₆ octahedron]", "O1": "3 Li (2 at 2.00 and 1 at 2.35 Å), 1 Au at 2.01 Å and 2 Cd at 2.32 Å", "O2": "1 Au at 2.02 Å, 3 Li (1 at 2.06, 1 at 2.19 and 1 at 2.78 Å) and 2 Cd at 2.32 and 2.33 Å"}, "shortest_distances_of_other_pairs_Å": {"Li–Au": 2.9, "Li–Cd": 3.1, "Cd–Cd": 3.16, "Cd–Au": 3.23}, "lowest_mixture_of_other_formulas": [{"formula": "Li3AuO3", "space_group": "P4_2/mnm", "share_of_atoms": 0.583, "formation_energy_eV_per_atom": -1.503, "structure_is_from": "the Materials Project"}, {"formula": "CdO", "space_group": "Fm-3m", "share_of_atoms": 0.333, "formation_energy_eV_per_atom": -1.257, "structure_is_from": "the Materials Project"}, {"formula": "O2", "space_group": "C2/m", "share_of_atoms": 0.083, "formation_energy_eV_per_atom": -0.028, "structure_is_from": "the Materials Project"}], "energy_above_that_mixture_meV_per_atom": 43}, "notes_on_the_results": {"notes": ["Through its 6 O, each Li shares edges with 6 Li, 4 Cd and 2 Au, and corners with 4 Cd and 2 Au. Through its 6 O, Cd shares edges with 6 Li, 3 Cd and 3 Au, and corners with 6 Li. Through its 6 O, Au shares edges with 6 Li and 6 Cd, and corners with 6 Li.", "No moments survive from a start with parallel spins.", "The band gap is indirect, from the zone-boundary point k = (0.5, 0.5, −0.5) to the zone-boundary point k = (0, 1, 0.5). The least direct gap lies at the zone-boundary point k = (0.5, 0.5, −0.5). Here k is in the reciprocal axes of the conventional cell."]}, "run_times": {"relaxation_and_ground_state": ["The learned potential PET-MAD, first guess at the structure, which DFT may not use (12 atoms): 13 s on 4 vCPUs (AMD EPYC).", "Our DFT code, r²SCAN single point, 3 runs (12 atoms): from 9 s (40 k-points) to 27 s (288 k-points) on 4 vCPUs (Intel Xeon), summing to 49 s.", "Our DFT code, r²SCAN relaxation (12 atoms, 80 k-points, 6 steps): 17 s on 4 vCPUs (Intel Xeon).", "Our DFT code, r²SCAN single point with band energies (12 atoms, 80 k-points, bands at 145 k-points): 14 s on 16 vCPUs (Intel Xeon).", "Our DFT code, r²SCAN single point with band energies (12 atoms, 80 k-points, bands at 23 k-points): 12 s on 4 vCPUs (Intel Xeon).", "Our DFT code, r²SCAN+SOC single point with band energies (12 atoms, 40 k-points, bands at 11 k-points): 10 s on 16 vCPUs (Intel Xeon).", "Together these used 12 vCPU-minutes."]}}